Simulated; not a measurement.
{"formula": "CaMgTaN3", "space_group": "P2_1/m", "property": "elastic stiffness", "method": {"name": "r²SCAN, from the stresses under small strains with the atoms relaxed, at 0 K", "program": "dft", "known_error": "In our tests of r²SCAN on semiconductors and insulators without moments, the bulk modulus was typically 6% from the measured one (167 crystals), and the shear modulus 4%, mostly too high (57)."}, "notes": ["The values leave out spin–orbit coupling.", "The remaining notes are on the crystal's structure and ground state.", "The gap in r²SCAN is typically 20 to 30% too narrow, by our tests."], "caution": "Some of these results are doubtful; see the notes after them.", "values": {"bulk_modulus_GPa": null, "shear_modulus_GPa": null, "young_modulus_GPa": null, "poisson_ratio": null, "elastically_stable": null, "elastic_constants_GPa": null, "density_g_per_cm3": 6.7}, "structure": {"cell": {"a": 5.828, "b": 3.136, "c": 7.793, "beta": 91.17}, "sites": [["Ca", "2e", 0.0858, 0.25, 0.3279], ["Mg", "2e", 0.7343, 0.25, 0.0033], ["Ta", "2e", 0.4025, 0.25, 0.6839], ["N", "2e", 0.1356, 0.25, 0.8301], ["N", "2e", 0.4275, 0.25, 0.1758], ["N", "2e", 0.7126, 0.25, 0.4797]], "relaxed_in": "r²SCAN", "starting_structure": "a calculated one from the Alexandria database"}, "ground_state": {"method": "r²SCAN", "program": "dft", "energy_above_hull_meV_per_atom": 62, "magnetic_order": "none"}, "notes_on_the_results": {"notes": ["Two cells with opposite strains lie on average 0.87 meV per atom lower than they would if their stress were linear in the strain, so the stresses give no reliable elastic constants. That happens where the structure is a shallow saddle at 0 K, so that a small strain of either sign tips its atoms off their places.", "A linear fit to the stresses all the same gives, in GPa, C₁₁ = 246, C₁₂ = 58.8, C₁₃ = 56.7, C₂₂ = 360, C₂₃ = 81.2, C₃₃ = 289, C₄₄ = 89.6, C₅₅ = 72.6, C₆₆ = 82.8, C₁₅ = 82.7, C₂₅ = −22.3, C₃₅ = 35.6, C₄₆ = 4.5 (atoms relaxed under strains of about 1%, x along a and y in the plane of a and b). Hill's mean of those gives a bulk modulus of 123 GPa and a shear modulus of 81.6 GPa. These numbers may be far off, and don't count as results."]}, "run_times": {"this_property": ["r²SCAN relaxation in a fixed cell for the elastic constants, 9 runs (12 atoms, 120 k-points): from 7 s (1 step) to 19 s (8 steps) on 16 vCPUs (AMD EPYC), summing to 2.1 min."]}}